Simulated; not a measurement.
{"formula": "C2H6O", "space_group": "Pc", "property": "spin–orbit splittings at the band edges", "method": {"name": "r²SCAN with spin–orbit coupling", "program": "dft", "known_error": "In our tests on 11 semiconductors with no atom heavier than tellurium, r²SCAN's split-off energies were typically 5% under the measured ones (in Carrier and Wei, arXiv:cond-mat/0403409), while its gaps are usually too narrow, and its spin splittings have had only one test against measurement (Sakano et al., arXiv:1205.3005)."}, "notes": ["The bands, and so the gap, were made self-consistent with spin–orbit coupling, with no atom moved.", "Coordinates of k are in the reciprocal axes of the conventional cell.", "The remaining notes are on the crystal's structure and ground state.", "In a crystal of molecules, the gap in r²SCAN+rVV10 was typically 35 to 45% narrower than by G₀W₀ in our tests."], "values": {"r²SCAN_gap_without_the_coupling_eV": 6.54, "r²SCAN_gap_with_the_coupling_eV": 6.54, "valence_top_at": "zone-boundary point k = (0, 0.5, 0)", "conduction_bottom_at": "Γ", "valence_spin_splitting_meV": 0, "valence_spin_splitting_coefficient_α_eV_Å": "under 0.05", "conduction_spin_splitting_meV": 0, "conduction_spin_splitting_coefficient_α_eV_Å": "under 0.05"}, "structure": {"cell": {"a": 5.21, "b": 6.717, "c": 8.084, "beta": 104.67}, "sites": [["C", "2a", 0, 0.1932, 0], ["C", "2a", 0.2057, 0.2288, 0.9004], ["C", "2a", 0.5251, 0.2353, 0.5475], ["C", "2a", 0.5801, 0.2722, 0.3755], ["H", "2a", 0.0588, 0.0699, 0.0898], ["H", "2a", 0.1426, 0.3463, 0.8054], ["H", "2a", 0.2352, 0.0934, 0.8328], ["H", "2a", 0.3136, 0.211, 0.5329], ["H", "2a", 0.3959, 0.2716, 0.9859], ["H", "2a", 0.4596, 0.3962, 0.31], ["H", "2a", 0.585, 0.364, 0.6312], ["H", "2a", 0.5283, 0.1407, 0.2933], ["H", "2a", 0.6352, 0.1054, 0.6091], ["H", "2a", 0.8092, 0.1523, 0.913], ["H", "2a", 0.8933, 0.3342, 0.2876], ["H", "2a", 0.9301, 0.481, 0.0242], ["O", "2a", 0.8565, 0.3148, 0.4006], ["O", "2a", 0.9677, 0.3625, 0.0994]], "relaxed_in": "r²SCAN+rVV10", "starting_structure": "a measured one from the Crystallography Open Database"}, "ground_state": {"method": "r²SCAN+rVV10", "program": "dft", "energy_above_hull_meV_per_atom": 95, "magnetic_order": "none"}, "notes_on_the_results": {"notes": ["Without the coupling, neither edge is a threefold level that lies clear of the other bands, so no split-off energy is given.", "Spins at the valence edge: the band's two branches lie within 1 meV of each other. Near the zone-boundary point k = (0, 0.5, 0) they have no splitting that is linear in k, or one with a coefficient under 0.05 eV Å.", "Spins at the conduction edge: the band's two branches lie within 1 meV of each other. Near Γ they have no splitting that is linear in k, or one with a coefficient under 0.05 eV Å.", "The remaining notes are on the crystal's structure and ground state.", "Its volume ends 8% smaller than in the measured structure from which it began. The calculation leaves out thermal and zero-point expansion."]}, "run_times": {"this_property": ["r²SCAN single point (36 atoms, 36 k-points): 12 s on 4 vCPUs (AMD EPYC).", "r²SCAN single point (36 atoms, 144 k-points): 15 s on 16 vCPUs (AMD EPYC).", "r²SCAN single point with band energies, 2 runs (36 atoms, 36 k-points): 6 s (bands at 19 k-points) and 10 s (bands at 100 k-points) on 16 vCPUs (AMD EPYC).", "r²SCAN+SOC single point with band energies (36 atoms, 36 k-points, with a search for the band edges over many further k-points): 44 s on 16 vCPUs (AMD EPYC).", "Together these used 21 vCPU-minutes."]}}